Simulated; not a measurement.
{"material": "amorphous SiO₂/largely crystalline HfO₂ with an oxide layer of 75% Nb and 25% Al", "family": "dipole layers between amorphous silica and largely crystalline hafnia", "design": {"dopant": "Nb", "codopant": "Al", "share": 25}, "added_cations_1e14_per_cm2": {"Al": 1.81, "Nb": 5.44}, "method": "Learned potentials made this structure. NEP89 quenched the two films, and PET-MAD relaxed them, and then, with every mass set to 25 u, melted the middle of the stack at 5000 K, held it at 3200 K for 4.5 ps, cooled it to 1400 K in 9 ps and then to 100 K, and relaxed it. r²SCAN at 500 eV (PAW, Γ point, dipole correction) then relaxed it for up to 12 steps, towards 0.12 eV/Å. Atoms tagged 0 stayed where the potentials put them, and those tagged 2 moved as one body. The undoped stacks' and crystalline oxides' values were calculated beforehand in the DFT code, with the same PAW files. A threshold shift is the vacuum step of a blank, which is the same stack with a layer of HfO₂, less this stack's.", "check_against_measurements": "This method missed its check: for six elements, differences between mean shifts were 0.32 V off, where 0.25 was allowed and predicting no change gives 0.44. That supports a large change's direction, and not its size. The other quantities are unchecked. Measured with Al alone, in other stacks: +40 mV for each 10¹⁴/cm² (Suarez-Segovia et al., IEEE Electron Device Letters), and +0.12 V for 0.56 nm of its oxide (Zheng et al., IEEE Transactions on Electron Devices, 2022). No measured shift was compared for Nb.", "limits": "There is no silicon channel, gate metal or fixed charge, and the layer was put at the interface by hand. The potentials have no explicit long-range electrostatics. PET-MAD's energies favour large dipoles more than r²SCAN's do, so it probably exaggerates differences between layers. The slab's free faces can set its gap. The melt's height is fixed by an assumed volume for each oxide, which the added thickness mostly repeats.", "note": "This is one small glass. Its step scatters from glass to glass by 0.6 to 1.2 V, depending on the layer, so only the mean of many is a prediction. A state's shares are as the DFT code divides it among the atoms, and another division would give other shares.", "zero_of_the_shifts": "The blank only adds HfO₂ to HfO₂, which should shift nothing, yet its vacuum step lies 0.26 ± 0.05 V from that of the stack with no layer, for an unknown cause. So the zero of these shifts is unsure by about that much, and those from the blank were mostly more negative than the measured ones. This layer's mean shift is negative from the blank and positive from the stack with no layer, so the calculation doesn't show which way it moves a threshold.", "threshold_shift_of_all_cells_V": {"mean": -0.023, "standard_error": 0.067, "cells": 127, "mean_from_the_stack_with_no_layer": 0.238}, "r2SCAN": {"vacuum_step_hafnia_less_silica_eV": -2.287, "slab_gap_eV": 3.021, "highest_filled_state_shares": {"O": 0.96, "Si": 0.02, "Hf": 0.0, "Nb": 0.01, "Al": 0.01}, "lowest_empty_state_shares": {"O": 0.33, "Si": 0.0, "Hf": 0.04, "Nb": 0.63, "Al": 0.0}, "threshold_shift_V": 1.539, "largest_force_left_eV_per_angstrom": 0.161, "dopants": {"Al": {"effective_coordination_number": 4.43, "oxygen_bond_angstrom": 1.803, "share_of_its_oxygens_on_Si": 0.22, "share_of_its_oxygens_on_Hf": 0.56}, "Nb": {"effective_coordination_number": 4.6, "oxygen_bond_angstrom": 1.924, "share_of_its_oxygens_on_Si": 0.44, "share_of_its_oxygens_on_Hf": 0.32}}, "Si_O_Si_bridges": 41, "oxygens_on_one_Si": 14, "O_O_bonds": 0}, "structure_from_the_learned_potentials": {"cell_angstrom": [10.5, 10.5, 29.0], "elements": "O Si Si O Si Si O O O O O O O O Si Si O Si O O Si O Si O O O O O O O O O Si Si Si Si O Si O O O O O O O O O Si Si Si O O Si O Si Si Si O O Si O Si O O O O O O O O Si O O O O Hf O Hf Hf O O Hf O O Hf O O O O O O O O O Hf O O O O Hf Hf O Hf Hf Hf O O Hf O Hf O O Hf Hf Hf O Hf O Hf Hf O Hf O O O O O O O O O O O O Hf O O Hf O O Hf Hf O O O Nb O O O O O O O O Nb O Nb O O O Nb O O O O Nb O Al Nb Al", "tags": "00111101010010011110101010000111100000111001111110000100010111100000100121211221211121122222111212121221122221222221121211111112212111122221121211111111111111111111111111", "positions_angstrom": [[3.792, 8.636, 7.47], [7.759, 6.128, 5.736], [9.493, 0.713, 8.9], [5.763, 1.186, 14.583], [10.129, 8.936, 8.436], [3.152, 1.376, 11.62], [2.529, 9.743, 5.54], [4.121, 4.97, 9.627], [0.84, 8.974, 7.344], [9.675, 7.41, 8.774], [9.82, 1.981, 7.872], [0.315, 0.647, 5.852], [0.11, 10.115, 9.53], [5.934, 2.507, 5.446], [5.158, 8.145, 8.211], [7.162, 0.552, 14.102], [7.555, 3.3, 11.435], [3.098, 1.527, 8.762], [8.311, 1.173, 15.068], [5.305, 6.587, 7.828], [0.698, 2.523, 12.465], [7.894, 6.068, 7.348], [5.814, 7.138, 11.091], [7.062, 10.428, 5.4], [6.579, 3.403, 9.125], [6.581, 5.103, 5.288], [7.075, 1.338, 7.598], [5.059, 8.904, 5.163], [7.426, 7.683, 5.328], [5.416, 8.125, 9.83], [4.154, 0.667, 12.641], [7.435, 0.831, 12.539], [7.284, 4.374, 10.215], [0.003, 4.905, 5.875], [1.467, 10.311, 6.625], [2.9, 5.617, 5.67], [6.392, 8.9, 7.468], [5.436, 4.038, 5.754], [3.567, 2.952, 11.56], [4.104, 9.545, 14.621], [6.28, 1.187, 10.231], [0.161, 3.307, 5.722], [8.515, 2.015, 5.549], [6.424, 5.669, 10.694], [1.665, 1.256, 12.272], [0.817, 3.552, 11.258], [2.504, 3.019, 9.054], [7.538, 1.675, 11.16], [6.072, 1.876, 8.76], [7.073, 1.446, 5.98], [10.377, 5.223, 7.474], [4.625, 1.343, 8.178], [3.629, 8.592, 5.834], [8.671, 4.992, 9.593], [6.535, 8.962, 5.829], [9.963, 1.967, 6.252], [4.356, 5.309, 8.093], [1.081, 3.249, 13.957], [9.2, 5.596, 5.154], [2.116, 4.497, 14.317], [3.143, 0.703, 10.169], [4.297, 0.607, 14.234], [8.888, 9.949, 7.983], [1.372, 5.433, 5.202], [4.016, 4.548, 5.082], [2.956, 5.472, 7.295], [5.168, 4.098, 7.369], [2.117, 0.875, 7.699], [8.824, 1.335, 10.232], [3.246, 7.139, 5.262], [9.157, 5.873, 8.327], [7.164, 7.765, 11.919], [4.271, 7.461, 23.918], [7.899, 6.161, 16.764], [0.773, 10.275, 23.873], [4.861, 7.847, 18.675], [4.126, 9.168, 20.056], [0.773, 3.656, 22.383], [4.273, 8.907, 22.396], [0.048, 7.346, 16.57], [6.025, 5.07, 21.901], [2.542, 5.352, 19.794], [9.212, 6.868, 18.931], [7.869, 1.181, 19.759], [4.272, 3.655, 22.385], [9.667, 8.899, 13.811], [2.4, 6.756, 18.093], [6.025, 10.32, 21.911], [0.772, 5.021, 23.858], [7.77, 10.275, 23.872], [7.775, 5.022, 23.858], [2.523, 5.069, 21.902], [7.836, 4.254, 20.173], [9.384, 9.241, 18.346], [2.484, 0.058, 19.766], [7.77, 2.217, 23.914], [6.442, 9.135, 18.314], [7.77, 7.462, 23.916], [1.264, 5.625, 15.199], [6.022, 6.317, 23.488], [6.124, 0.221, 19.63], [4.271, 2.215, 23.916], [0.773, 8.909, 22.398], [0.986, 2.77, 18.224], [4.326, 2.588, 18.53], [2.523, 2.54, 22.1], [9.523, 7.794, 22.106], [7.772, 8.908, 22.396], [9.521, 10.321, 21.916], [5.98, 5.049, 19.73], [6.022, 7.794, 22.105], [2.522, 10.322, 21.913], [9.522, 6.316, 23.488], [9.521, 1.074, 23.497], [2.522, 6.317, 23.488], [1.853, 9.522, 18.058], [9.644, 5.129, 19.796], [0.772, 2.217, 23.912], [9.439, 0.05, 19.859], [6.022, 1.07, 23.494], [0.629, 1.239, 19.502], [0.566, 7.903, 18.608], [4.214, 3.832, 20.274], [2.669, 1.375, 17.892], [0.804, 3.836, 20.125], [1.456, 9.319, 15.427], [10.132, 4.435, 17.837], [9.522, 2.542, 22.102], [4.276, 10.273, 23.87], [0.841, 6.418, 20.046], [4.274, 5.021, 23.858], [4.97, 6.668, 16.981], [0.802, 9.185, 20.288], [2.591, 4.063, 18.115], [5.065, 7.934, 15.368], [9.523, 5.069, 21.9], [6.021, 2.542, 22.101], [7.771, 3.656, 22.383], [2.523, 7.795, 22.106], [4.176, 1.195, 20.063], [3.246, 5.687, 16.546], [2.522, 1.072, 23.495], [6.622, 6.87, 19.223], [0.772, 7.461, 23.917], [3.192, 1.212, 15.271], [2.755, 10.192, 16.43], [1.607, 7.624, 13.11], [2.121, 6.075, 10.748], [3.522, 6.895, 14.95], [4.171, 9.099, 17.022], [7.031, 9.435, 14.369], [9.781, 2.01, 13.031], [9.06, 4.009, 15.268], [4.537, 7.114, 12.073], [9.741, 2.378, 14.95], [6.623, 6.955, 14.525], [0.517, 7.825, 14.556], [9.324, 6.568, 14.379], [5.711, 1.328, 18.059], [7.857, 9.125, 20.37], [2.555, 4.268, 10.571], [4.271, 6.352, 19.931], [2.689, 5.022, 12.915], [0.283, 2.021, 16.46], [5.446, 4.179, 18.062], [7.942, 7.849, 13.63], [3.244, 4.065, 15.381], [7.902, 8.133, 18.876], [9.474, 5.684, 16.325], [2.849, 6.665, 12.264]]}, "structure_after_r2SCAN": {"cell_angstrom": [10.5, 10.5, 29.0], "elements": "O Si Si O Si Si O O O O O O O O Si Si O Si O O Si O Si O O O O O O O O O Si Si Si Si O Si O O O O O O O O O Si Si Si O O Si O Si Si Si O O Si O Si O O O O O O O O Si O O O O Hf O Hf Hf O O Hf O O Hf O O O O O O O O O Hf O O O O Hf Hf O Hf Hf Hf O O Hf O Hf O O Hf Hf Hf O Hf O Hf Hf O Hf O O O O O O O O O O O O Hf O O Hf O O Hf Hf O O O Nb O O O O O O O O Nb O Nb O O O Nb O O O O Nb O Al Nb Al", "tags": "00111101010010011110101010000111100000111001111110000100010111100000100121211221211121122222111212121221122221222221121211111112212111122221121211111111111111111111111111", "positions_angstrom": [[3.792, 8.636, 7.47], [7.759, 6.128, 5.736], [9.485, 0.705, 8.891], [5.76, 1.132, 14.624], [10.131, 8.935, 8.435], [3.211, 1.364, 11.593], [2.529, 9.743, 5.54], [4.118, 4.982, 9.631], [0.84, 8.974, 7.344], [9.675, 7.41, 8.783], [9.82, 1.981, 7.872], [0.315, 0.647, 5.852], [0.102, 10.115, 9.531], [5.934, 2.507, 5.446], [5.158, 8.145, 8.211], [7.152, 0.511, 14.091], [7.559, 3.294, 11.432], [3.103, 1.516, 8.753], [8.325, 1.076, 15.06], [5.305, 6.587, 7.828], [0.749, 2.457, 12.462], [7.894, 6.068, 7.348], [5.81, 7.13, 11.055], [7.062, 10.428, 5.4], [6.581, 3.398, 9.121], [6.581, 5.103, 5.288], [7.075, 1.338, 7.598], [5.059, 8.904, 5.163], [7.426, 7.683, 5.328], [5.387, 8.131, 9.823], [4.271, 0.681, 12.58], [7.417, 0.844, 12.541], [7.288, 4.367, 10.208], [0.003, 4.905, 5.875], [1.467, 10.311, 6.625], [2.9, 5.617, 5.67], [6.392, 8.9, 7.468], [5.436, 4.038, 5.754], [3.597, 2.937, 11.518], [4.012, 9.545, 14.53], [6.257, 1.187, 10.23], [0.161, 3.307, 5.722], [8.515, 2.015, 5.549], [6.414, 5.654, 10.679], [1.764, 1.216, 12.32], [0.84, 3.462, 11.236], [2.525, 3.012, 9.038], [7.521, 1.671, 11.15], [6.071, 1.875, 8.755], [7.073, 1.446, 5.98], [10.377, 5.223, 7.474], [4.625, 1.343, 8.178], [3.629, 8.592, 5.834], [8.677, 4.992, 9.597], [6.535, 8.962, 5.829], [9.963, 1.967, 6.252], [4.356, 5.309, 8.093], [1.085, 3.243, 13.917], [9.2, 5.596, 5.154], [2.044, 4.578, 14.242], [3.142, 0.678, 10.151], [4.299, 0.603, 14.174], [8.889, 9.942, 7.971], [1.372, 5.433, 5.202], [4.016, 4.548, 5.082], [2.956, 5.472, 7.295], [5.168, 4.098, 7.369], [2.117, 0.875, 7.699], [8.796, 1.313, 10.217], [3.246, 7.139, 5.262], [9.157, 5.873, 8.327], [7.16, 7.796, 11.814], [4.314, 7.525, 23.821], [7.957, 6.047, 16.764], [0.816, 10.339, 23.776], [4.835, 7.901, 18.609], [4.093, 9.197, 20.0], [0.816, 3.719, 22.286], [4.316, 8.971, 22.299], [0.086, 7.239, 16.548], [6.068, 5.134, 21.805], [2.621, 5.4, 19.698], [9.202, 6.961, 18.978], [7.96, 1.264, 19.731], [4.315, 3.718, 22.289], [9.654, 8.819, 13.744], [2.8, 6.731, 17.99], [6.068, 10.384, 21.815], [0.815, 5.085, 23.761], [7.813, 10.339, 23.776], [7.818, 5.086, 23.762], [2.566, 5.133, 21.806], [7.852, 4.327, 20.05], [9.393, 9.289, 18.23], [2.512, 0.067, 19.669], [7.813, 2.281, 23.817], [6.425, 9.248, 18.306], [7.813, 7.526, 23.82], [0.999, 5.697, 14.814], [6.065, 6.381, 23.391], [6.214, 0.326, 19.583], [4.314, 2.279, 23.82], [0.816, 8.973, 22.302], [1.006, 2.802, 18.138], [4.319, 2.585, 18.466], [2.566, 2.604, 22.004], [9.566, 7.858, 22.01], [7.816, 8.972, 22.3], [9.564, 10.385, 21.82], [6.01, 5.131, 19.644], [6.065, 7.858, 22.008], [2.565, 10.385, 21.817], [9.565, 6.38, 23.392], [9.564, 1.138, 23.4], [2.565, 6.381, 23.391], [1.875, 9.512, 17.973], [9.679, 5.176, 19.678], [0.816, 2.281, 23.816], [9.504, 0.095, 19.769], [6.065, 1.134, 23.398], [0.673, 1.285, 19.43], [0.532, 7.966, 18.452], [4.322, 3.861, 20.17], [2.724, 1.375, 17.829], [0.839, 3.897, 20.062], [1.439, 9.228, 15.372], [10.164, 4.421, 17.749], [9.564, 2.606, 22.006], [4.32, 10.337, 23.773], [0.926, 6.457, 19.791], [4.316, 5.085, 23.762], [5.307, 6.883, 16.879], [0.811, 9.235, 20.193], [2.609, 4.053, 18.083], [5.073, 7.932, 15.213], [9.566, 5.133, 21.804], [6.064, 2.606, 22.005], [7.814, 3.72, 22.287], [2.566, 7.859, 22.009], [4.218, 1.222, 19.976], [3.772, 5.505, 16.666], [2.565, 1.136, 23.399], [6.628, 6.946, 19.176], [0.816, 7.525, 23.82], [3.171, 1.223, 15.178], [2.739, 10.169, 16.299], [1.667, 7.659, 13.034], [2.079, 6.051, 10.684], [3.618, 6.733, 15.019], [4.19, 9.182, 16.928], [6.992, 9.391, 14.315], [9.846, 1.871, 13.01], [9.049, 3.889, 15.194], [4.541, 7.105, 12.051], [9.767, 2.268, 14.904], [6.603, 6.903, 14.376], [0.541, 7.723, 14.454], [9.228, 6.536, 14.325], [5.881, 1.573, 18.062], [7.906, 9.213, 20.286], [2.553, 4.242, 10.549], [4.352, 6.406, 19.965], [2.723, 5.02, 12.85], [0.33, 1.953, 16.412], [5.204, 4.43, 17.851], [7.923, 7.831, 13.53], [3.055, 4.13, 15.4], [7.894, 8.207, 18.817], [9.481, 5.603, 16.151], [2.85, 6.656, 12.165]]}, "run_times": ["melt and quench of 2 cells with the learned potential PET-MAD, 64 runs (170 atoms): 2,141 to 6,332 s each on 4 vCPUs (AMD EPYC, Intel Xeon).", "r²SCAN relaxation, 128 runs (170 atoms): 119 to 1,205 s each on 16 vCPUs (AMD EPYC, Intel Xeon).", "HSE06 single point, 4 runs (170 atoms): 407 to 812 s each on 16 vCPUs (AMD EPYC)."]}